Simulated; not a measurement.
{"series": "S at the O vacancy of amorphous InGaZnO₄ in a stack of amorphous Al₂O₃ on amorphous InGaZnO₄, by its depth at interface 1, amorphous InGaZnO₄ under amorphous Al₂O₃", "what_changes": "its depth, and with it the local bonds and strain, which differ from site to site", "about": "These values are gathered from the members' own records, and the series may have further members that aren't given here. A pair of members is compared in the methods that have both. The methods disagree on it if two put it in opposite orders, each by more than any stated margin, and it's otherwise too close to tell if one is within that margin. Signs are counted likewise. A percentage is null where the mean size is within the margin. Agreement between methods doesn't show that they're right.", "quantities": [{"quantity": "the binding energy against the free atoms or radicals, in eV, with the Fermi level at mid-gap in amorphous InGaZnO₄", "methods_and_checks": ["Plane-wave PAW DFT, with waves that fade out about a cutoff of 510 eV and end at 561, the one k-point (¼, ¼, ¼) and 0.01 eV of Gaussian smearing. The meta-GGA r²SCAN and the screened hybrid HSE06 each relaxed all the atoms, at a fixed lattice. The learned potential PET-MAD proposed the forms. Each defect is in its lowest held charge, and a group such as OH is whole unless a note says otherwise. A layer's band edges are calculated apart, in the same functional on a k-mesh, and lined up by the potential at its inner atoms. They are the bulk material's, and lack a thin layer's confinement, though a monolayer's are those of the lone sheet. A crystal's have r²SCAN's shift from spin–orbit coupling, which nothing else has, and a glass's lie in the tails of its bands. Against 10 measured activation energies of H₂'s reaction with dangling bonds and of the H's loss, with zero-point terms, HSE06 was 0.35 eV off on average (16% of their size). That missed our marks, but beat predicting no change between like cases. The others' mean misses were: HISS 0.36 eV (17%), r²SCAN 0.39 eV (18%). At the Si and Ge of a channel, its barriers counted from H₂ in the gas were on average 0.33 eV too low (21%), and its energies to free an H atom 0.48 eV too high (18%). Some of the measured barriers count from H₂ dissolved in the oxide, which could move that first error by 0.1 eV (6%) either way. Those are all in Si, SiGe, SiC or SiO₂, and no other material's, passivant's or step's energy was checked. r²SCAN's anharmonic X–H stretches were on average 2.6% from 12 measured ones, some of them on free surfaces. That failed our check, as it did no better between like cases than predicting no change. Against 10 measured levels of dangling bonds at Si and SiC under SiO₂, HSE06 was 0.58 eV off on average (28% of the gap). That failed our check, as it did no better between like cases than predicting no change. On Si its +1/0 levels were on average 0.31 eV too low (28%), and its 0/−1 levels 0.13 eV too high (12%). On SiC those of a C adatom over a second-layer C, which may not be the measured centre, were 2.01 eV too high (62%). Against 46 measured levels of main-group defects in bulk crystals, placed in the middle of such stacks' channels, HSE06 gave a value for 43, and was 0.13 eV off on average (7% of the gap). That missed our marks, but beat predicting no change between like cases. Against 24 measured levels of transition metals placed likewise, HSE06 was 0.18 eV off on average (13% of the gap). That passed our check. Against 9 measured levels in insulators, which are less surely assigned, HSE06 gave a value for 7, and was 0.54 eV off on average (8% of the insulator's calculated gap), mostly too low. That missed our marks, but beat predicting no change between like cases. Against 36 measured valence offsets at insulators, HSE06 was 0.73 eV off on average (36% of their size), mostly too low. That missed our marks, but beat predicting no change between like cases. HSE06's isotropic hyperfine couplings were a median of 22% from 9 measured ones. That missed our marks, but beat predicting no change between like cases. For amorphous Al₂O₃ on amorphous InGaZnO₄, the HSE06 barrier for holes from amorphous InGaZnO₄ into amorphous Al₂O₃, as a mean over its interfaces, is 1.21 eV (127%) under one laboratory's measurement, and has the opposite sign, so which side's band edge is the higher is probably wrong here."], "members": [{"member": "at a depth of 0.2 Å (O216, which was bonded to one Al, one Ga and one Zn)", "note": "At mid-gap HSE06 has the charge +2 when bare, and +6 with the passivant. In HSE06's charge +6 the passivant has left the vacancy's neighbours, and bonds only to O266, O85 and O112. That charge's energies and levels are those of the open vacancy with the passivant beside it. In HSE06's charge +4 and +3 the passivated vacancy has moved or spread, by the test that the bare one has. Such a charge's energies and levels include that rearrangement. Bare: In r²SCAN charge +2 lies 0.15 eV lower, by its relaxation alone, once the defect has moved to a site nearby, which isn't counted here. With the passivant: In HSE06 these atoms have left their sites in the clean stack, by up to 1.8 Å: in charge +6, O266; in charge +4 and +3, S271 and O266. The energies and levels of such a charge include that rearrangement. With the passivant: In HSE06's charge +6 the stack has rebonded well beyond the defect, and an atom over 5 Å away has moved by over 1 Å. Its energy and levels include that rearrangement. ", "r²SCAN": 2.81}, {"member": "at a depth of 1.5 Å (O117, which was bonded to two In and one Ga)", "note": "At mid-gap HSE06 has the charge +2 when bare, and +6 with the passivant. With the passivant: In HSE06 these atoms have left their sites in the clean stack, by up to 1.8 Å: in charge +6, In31 and O130. The energies and levels of such a charge include that rearrangement. With the passivant: In HSE06's charge +6 the stack has rebonded well beyond the defect, and an atom over 5 Å away has moved by over 1 Å. Its energy and levels include that rearrangement. "}, {"member": "at a depth of 2.4 Å (O74, which was bonded to two Ga and one Zn)", "note": "At mid-gap HSE06 has the charge +2 when bare, and +6 with the passivant. In HSE06's charge +6 the passivant has left the vacancy's neighbours, and bonds only to O81, O253 and O129. The vacancy has itself moved or spread, so that charge's energies and levels include a rearrangement, which the bare defect's may lack. In HSE06's charge +5 the passivant has left the vacancy's neighbours, and bonds only to O81 and O253. The vacancy has itself moved or spread, so that charge's energies and levels include a rearrangement, which the bare defect's may lack. In HSE06's charge +4 the passivated vacancy has moved or spread, by the test that the bare one has. Such a charge's energies and levels include that rearrangement. Bare: In r²SCAN charge +2 lies 0.78 eV lower, by its relaxation alone, once the defect has moved to a site nearby, which isn't counted here. With the passivant: In HSE06 these atoms have left their sites in the clean stack, by up to 2.2 Å: in charge +6, Zn53, Zn60 and O81; in charge +5, Zn53, Zn60, O81 and O132; in charge +4, S271, Zn53, Zn60, O81 and O132; in charge +3 and +2, S271, Zn53 and Zn60. The energies and levels of such a charge include that rearrangement. With the passivant: In HSE06's charge +6, +5, +4, +3 and +2 the stack has rebonded well beyond the defect, and an atom over 5 Å away has moved by over 1 Å. Its energy and levels include that rearrangement. ", "r²SCAN": 3.26}, {"member": "at a depth of 6.4 Å (O75, which was bonded to two In and two Zn)", "note": "At mid-gap HSE06 has the charge +2 when bare, and +6 with the passivant. In HSE06's charge +6 the passivated vacancy has moved or spread, by the test that the bare one has. Such a charge's energies and levels include that rearrangement. Bare: In HSE06's charge +2 every held start rebonded, so that the defect left the site at which it was made, or spread into the glass. A level to a charge that stayed includes that rearrangement, which needn't be undone when the carrier returns. With the passivant: In HSE06 these atoms have left their sites in the clean stack, by up to 2.0 Å: in charge +6, S271, Ga6, Zn47, Zn58, O85 and O243; in charge +3 and +2, S271. The energies and levels of such a charge include that rearrangement. With the passivant: In charge +1 the atoms ended in different forms in HSE06 and r²SCAN, so part of their difference is one of structure. With the passivant: In HSE06's charge +6 the stack has rebonded well beyond the defect, and an atom over 5 Å away has moved by over 1 Å. Its energy and levels include that rearrangement. With the passivant: In HSE06 the far atoms' potential fits the model of charge +6 poorly, so its correction is less sure.", "HSE06": 3.69, "HISS": 4.31, "r²SCAN": 2.25}]}, {"quantity": "the energy that passivation takes up, in eV, with atoms exchanged with their elements and the Fermi level at mid-gap in amorphous InGaZnO₄", "methods_and_checks": ["Plane-wave PAW DFT, with waves that fade out about a cutoff of 510 eV and end at 561, the one k-point (¼, ¼, ¼) and 0.01 eV of Gaussian smearing. The meta-GGA r²SCAN and the screened hybrid HSE06 each relaxed all the atoms, at a fixed lattice. The learned potential PET-MAD proposed the forms. Each defect is in its lowest held charge, and a group such as OH is whole unless a note says otherwise. A layer's band edges are calculated apart, in the same functional on a k-mesh, and lined up by the potential at its inner atoms. They are the bulk material's, and lack a thin layer's confinement, though a monolayer's are those of the lone sheet. A crystal's have r²SCAN's shift from spin–orbit coupling, which nothing else has, and a glass's lie in the tails of its bands. Against 10 measured activation energies of H₂'s reaction with dangling bonds and of the H's loss, with zero-point terms, HSE06 was 0.35 eV off on average (16% of their size). That missed our marks, but beat predicting no change between like cases. The others' mean misses were: HISS 0.36 eV (17%), r²SCAN 0.39 eV (18%). At the Si and Ge of a channel, its barriers counted from H₂ in the gas were on average 0.33 eV too low (21%), and its energies to free an H atom 0.48 eV too high (18%). Some of the measured barriers count from H₂ dissolved in the oxide, which could move that first error by 0.1 eV (6%) either way. Those are all in Si, SiGe, SiC or SiO₂, and no other material's, passivant's or step's energy was checked. r²SCAN's anharmonic X–H stretches were on average 2.6% from 12 measured ones, some of them on free surfaces. That failed our check, as it did no better between like cases than predicting no change. Against 10 measured levels of dangling bonds at Si and SiC under SiO₂, HSE06 was 0.58 eV off on average (28% of the gap). That failed our check, as it did no better between like cases than predicting no change. On Si its +1/0 levels were on average 0.31 eV too low (28%), and its 0/−1 levels 0.13 eV too high (12%). On SiC those of a C adatom over a second-layer C, which may not be the measured centre, were 2.01 eV too high (62%). Against 46 measured levels of main-group defects in bulk crystals, placed in the middle of such stacks' channels, HSE06 gave a value for 43, and was 0.13 eV off on average (7% of the gap). That missed our marks, but beat predicting no change between like cases. Against 24 measured levels of transition metals placed likewise, HSE06 was 0.18 eV off on average (13% of the gap). That passed our check. Against 9 measured levels in insulators, which are less surely assigned, HSE06 gave a value for 7, and was 0.54 eV off on average (8% of the insulator's calculated gap), mostly too low. That missed our marks, but beat predicting no change between like cases. Against 36 measured valence offsets at insulators, HSE06 was 0.73 eV off on average (36% of their size), mostly too low. That missed our marks, but beat predicting no change between like cases. HSE06's isotropic hyperfine couplings were a median of 22% from 9 measured ones. That missed our marks, but beat predicting no change between like cases. For amorphous Al₂O₃ on amorphous InGaZnO₄, the HSE06 barrier for holes from amorphous InGaZnO₄ into amorphous Al₂O₃, as a mean over its interfaces, is 1.21 eV (127%) under one laboratory's measurement, and has the opposite sign, so which side's band edge is the higher is probably wrong here."], "members": [{"member": "at a depth of 0.2 Å (O216, which was bonded to one Al, one Ga and one Zn)", "note": "At mid-gap HSE06 has the charge +2 when bare, and +6 with the passivant. In HSE06's charge +6 the passivant has left the vacancy's neighbours, and bonds only to O266, O85 and O112. That charge's energies and levels are those of the open vacancy with the passivant beside it. In HSE06's charge +4 and +3 the passivated vacancy has moved or spread, by the test that the bare one has. Such a charge's energies and levels include that rearrangement. Bare: In r²SCAN charge +2 lies 0.15 eV lower, by its relaxation alone, once the defect has moved to a site nearby, which isn't counted here. With the passivant: In HSE06 these atoms have left their sites in the clean stack, by up to 1.8 Å: in charge +6, O266; in charge +4 and +3, S271 and O266. The energies and levels of such a charge include that rearrangement. With the passivant: In HSE06's charge +6 the stack has rebonded well beyond the defect, and an atom over 5 Å away has moved by over 1 Å. Its energy and levels include that rearrangement. ", "HSE06": -0.7, "r²SCAN": 0.14}, {"member": "at a depth of 1.5 Å (O117, which was bonded to two In and one Ga)", "note": "At mid-gap HSE06 has the charge +2 when bare, and +6 with the passivant. With the passivant: In HSE06 these atoms have left their sites in the clean stack, by up to 1.8 Å: in charge +6, In31 and O130. The energies and levels of such a charge include that rearrangement. With the passivant: In HSE06's charge +6 the stack has rebonded well beyond the defect, and an atom over 5 Å away has moved by over 1 Å. Its energy and levels include that rearrangement. ", "r²SCAN": -0.07}, {"member": "at a depth of 2.4 Å (O74, which was bonded to two Ga and one Zn)", "note": "At mid-gap HSE06 has the charge +2 when bare, and +6 with the passivant. In HSE06's charge +6 the passivant has left the vacancy's neighbours, and bonds only to O81, O253 and O129. The vacancy has itself moved or spread, so that charge's energies and levels include a rearrangement, which the bare defect's may lack. In HSE06's charge +5 the passivant has left the vacancy's neighbours, and bonds only to O81 and O253. The vacancy has itself moved or spread, so that charge's energies and levels include a rearrangement, which the bare defect's may lack. In HSE06's charge +4 the passivated vacancy has moved or spread, by the test that the bare one has. Such a charge's energies and levels include that rearrangement. Bare: In r²SCAN charge +2 lies 0.78 eV lower, by its relaxation alone, once the defect has moved to a site nearby, which isn't counted here. With the passivant: In HSE06 these atoms have left their sites in the clean stack, by up to 2.2 Å: in charge +6, Zn53, Zn60 and O81; in charge +5, Zn53, Zn60, O81 and O132; in charge +4, S271, Zn53, Zn60, O81 and O132; in charge +3 and +2, S271, Zn53 and Zn60. The energies and levels of such a charge include that rearrangement. With the passivant: In HSE06's charge +6, +5, +4, +3 and +2 the stack has rebonded well beyond the defect, and an atom over 5 Å away has moved by over 1 Å. Its energy and levels include that rearrangement. ", "r²SCAN": -0.31}, {"member": "at a depth of 6.4 Å (O75, which was bonded to two In and two Zn)", "note": "At mid-gap HSE06 has the charge +2 when bare, and +6 with the passivant. In HSE06's charge +6 the passivated vacancy has moved or spread, by the test that the bare one has. Such a charge's energies and levels include that rearrangement. Bare: In HSE06's charge +2 every held start rebonded, so that the defect left the site at which it was made, or spread into the glass. A level to a charge that stayed includes that rearrangement, which needn't be undone when the carrier returns. With the passivant: In HSE06 these atoms have left their sites in the clean stack, by up to 2.0 Å: in charge +6, S271, Ga6, Zn47, Zn58, O85 and O243; in charge +3 and +2, S271. The energies and levels of such a charge include that rearrangement. With the passivant: In charge +1 the atoms ended in different forms in HSE06 and r²SCAN, so part of their difference is one of structure. With the passivant: In HSE06's charge +6 the stack has rebonded well beyond the defect, and an atom over 5 Å away has moved by over 1 Å. Its energy and levels include that rearrangement. With the passivant: In HSE06 the far atoms' potential fits the model of charge +6 poorly, so its correction is less sure.", "HSE06": -0.85, "HISS": -1.62, "r²SCAN": 0.7}]}, {"quantity": "the level +6/+4 with the passivant, in eV over the valence edge of amorphous InGaZnO₄", "methods_and_checks": ["Plane-wave PAW DFT, with waves that fade out about a cutoff of 510 eV and end at 561, the one k-point (¼, ¼, ¼) and 0.01 eV of Gaussian smearing. The meta-GGA r²SCAN and the screened hybrid HSE06 each relaxed all the atoms, at a fixed lattice. The learned potential PET-MAD proposed the forms. Each defect is in its lowest held charge, and a group such as OH is whole unless a note says otherwise. A layer's band edges are calculated apart, in the same functional on a k-mesh, and lined up by the potential at its inner atoms. They are the bulk material's, and lack a thin layer's confinement, though a monolayer's are those of the lone sheet. A crystal's have r²SCAN's shift from spin–orbit coupling, which nothing else has, and a glass's lie in the tails of its bands. Against 10 measured activation energies of H₂'s reaction with dangling bonds and of the H's loss, with zero-point terms, HSE06 was 0.35 eV off on average (16% of their size). That missed our marks, but beat predicting no change between like cases. The others' mean misses were: HISS 0.36 eV (17%), r²SCAN 0.39 eV (18%). At the Si and Ge of a channel, its barriers counted from H₂ in the gas were on average 0.33 eV too low (21%), and its energies to free an H atom 0.48 eV too high (18%). Some of the measured barriers count from H₂ dissolved in the oxide, which could move that first error by 0.1 eV (6%) either way. Those are all in Si, SiGe, SiC or SiO₂, and no other material's, passivant's or step's energy was checked. r²SCAN's anharmonic X–H stretches were on average 2.6% from 12 measured ones, some of them on free surfaces. That failed our check, as it did no better between like cases than predicting no change. Against 10 measured levels of dangling bonds at Si and SiC under SiO₂, HSE06 was 0.58 eV off on average (28% of the gap). That failed our check, as it did no better between like cases than predicting no change. On Si its +1/0 levels were on average 0.31 eV too low (28%), and its 0/−1 levels 0.13 eV too high (12%). On SiC those of a C adatom over a second-layer C, which may not be the measured centre, were 2.01 eV too high (62%). Against 46 measured levels of main-group defects in bulk crystals, placed in the middle of such stacks' channels, HSE06 gave a value for 43, and was 0.13 eV off on average (7% of the gap). That missed our marks, but beat predicting no change between like cases. Against 24 measured levels of transition metals placed likewise, HSE06 was 0.18 eV off on average (13% of the gap). That passed our check. Against 9 measured levels in insulators, which are less surely assigned, HSE06 gave a value for 7, and was 0.54 eV off on average (8% of the insulator's calculated gap), mostly too low. That missed our marks, but beat predicting no change between like cases. Against 36 measured valence offsets at insulators, HSE06 was 0.73 eV off on average (36% of their size), mostly too low. That missed our marks, but beat predicting no change between like cases. HSE06's isotropic hyperfine couplings were a median of 22% from 9 measured ones. That missed our marks, but beat predicting no change between like cases. For amorphous Al₂O₃ on amorphous InGaZnO₄, the HSE06 barrier for holes from amorphous InGaZnO₄ into amorphous Al₂O₃, as a mean over its interfaces, is 1.21 eV (127%) under one laboratory's measurement, and has the opposite sign, so which side's band edge is the higher is probably wrong here."], "members": [{"member": "at a depth of 0.2 Å (O216, which was bonded to one Al, one Ga and one Zn)", "note": "In HSE06's charge +6 the passivant has left the vacancy's neighbours, and bonds only to O266, O85 and O112. That charge's energies and levels are those of the open vacancy with the passivant beside it. In HSE06's charge +4 and +3 the passivated vacancy has moved or spread, by the test that the bare one has. Such a charge's energies and levels include that rearrangement. Bare: In r²SCAN charge +2 lies 0.15 eV lower, by its relaxation alone, once the defect has moved to a site nearby, which isn't counted here. With the passivant: In HSE06 these atoms have left their sites in the clean stack, by up to 1.8 Å: in charge +6, O266; in charge +4 and +3, S271 and O266. The energies and levels of such a charge include that rearrangement. With the passivant: In HSE06's charge +6 the stack has rebonded well beyond the defect, and an atom over 5 Å away has moved by over 1 Å. Its energy and levels include that rearrangement. "}, {"member": "at a depth of 2.4 Å (O74, which was bonded to two Ga and one Zn)", "note": "In HSE06's charge +6 the passivant has left the vacancy's neighbours, and bonds only to O81, O253 and O129. The vacancy has itself moved or spread, so that charge's energies and levels include a rearrangement, which the bare defect's may lack. In HSE06's charge +5 the passivant has left the vacancy's neighbours, and bonds only to O81 and O253. The vacancy has itself moved or spread, so that charge's energies and levels include a rearrangement, which the bare defect's may lack. In HSE06's charge +4 the passivated vacancy has moved or spread, by the test that the bare one has. Such a charge's energies and levels include that rearrangement. Bare: In r²SCAN charge +2 lies 0.78 eV lower, by its relaxation alone, once the defect has moved to a site nearby, which isn't counted here. With the passivant: In HSE06 these atoms have left their sites in the clean stack, by up to 2.2 Å: in charge +6, Zn53, Zn60 and O81; in charge +5, Zn53, Zn60, O81 and O132; in charge +4, S271, Zn53, Zn60, O81 and O132; in charge +3 and +2, S271, Zn53 and Zn60. The energies and levels of such a charge include that rearrangement. With the passivant: In HSE06's charge +6, +5, +4, +3 and +2 the stack has rebonded well beyond the defect, and an atom over 5 Å away has moved by over 1 Å. Its energy and levels include that rearrangement. "}]}, {"quantity": "the level +4/+3 with the passivant, in eV over the valence edge of amorphous InGaZnO₄", "methods_and_checks": ["Plane-wave PAW DFT, with waves that fade out about a cutoff of 510 eV and end at 561, the one k-point (¼, ¼, ¼) and 0.01 eV of Gaussian smearing. The meta-GGA r²SCAN and the screened hybrid HSE06 each relaxed all the atoms, at a fixed lattice. The learned potential PET-MAD proposed the forms. Each defect is in its lowest held charge, and a group such as OH is whole unless a note says otherwise. A layer's band edges are calculated apart, in the same functional on a k-mesh, and lined up by the potential at its inner atoms. They are the bulk material's, and lack a thin layer's confinement, though a monolayer's are those of the lone sheet. A crystal's have r²SCAN's shift from spin–orbit coupling, which nothing else has, and a glass's lie in the tails of its bands. Against 10 measured activation energies of H₂'s reaction with dangling bonds and of the H's loss, with zero-point terms, HSE06 was 0.35 eV off on average (16% of their size). That missed our marks, but beat predicting no change between like cases. The others' mean misses were: HISS 0.36 eV (17%), r²SCAN 0.39 eV (18%). At the Si and Ge of a channel, its barriers counted from H₂ in the gas were on average 0.33 eV too low (21%), and its energies to free an H atom 0.48 eV too high (18%). Some of the measured barriers count from H₂ dissolved in the oxide, which could move that first error by 0.1 eV (6%) either way. Those are all in Si, SiGe, SiC or SiO₂, and no other material's, passivant's or step's energy was checked. r²SCAN's anharmonic X–H stretches were on average 2.6% from 12 measured ones, some of them on free surfaces. That failed our check, as it did no better between like cases than predicting no change. Against 10 measured levels of dangling bonds at Si and SiC under SiO₂, HSE06 was 0.58 eV off on average (28% of the gap). That failed our check, as it did no better between like cases than predicting no change. On Si its +1/0 levels were on average 0.31 eV too low (28%), and its 0/−1 levels 0.13 eV too high (12%). On SiC those of a C adatom over a second-layer C, which may not be the measured centre, were 2.01 eV too high (62%). Against 46 measured levels of main-group defects in bulk crystals, placed in the middle of such stacks' channels, HSE06 gave a value for 43, and was 0.13 eV off on average (7% of the gap). That missed our marks, but beat predicting no change between like cases. Against 24 measured levels of transition metals placed likewise, HSE06 was 0.18 eV off on average (13% of the gap). That passed our check. Against 9 measured levels in insulators, which are less surely assigned, HSE06 gave a value for 7, and was 0.54 eV off on average (8% of the insulator's calculated gap), mostly too low. That missed our marks, but beat predicting no change between like cases. Against 36 measured valence offsets at insulators, HSE06 was 0.73 eV off on average (36% of their size), mostly too low. That missed our marks, but beat predicting no change between like cases. HSE06's isotropic hyperfine couplings were a median of 22% from 9 measured ones. That missed our marks, but beat predicting no change between like cases. For amorphous Al₂O₃ on amorphous InGaZnO₄, the HSE06 barrier for holes from amorphous InGaZnO₄ into amorphous Al₂O₃, as a mean over its interfaces, is 1.21 eV (127%) under one laboratory's measurement, and has the opposite sign, so which side's band edge is the higher is probably wrong here."], "members": [{"member": "at a depth of 0.2 Å (O216, which was bonded to one Al, one Ga and one Zn)", "note": "In HSE06 these two charges are never the lowest together. In HSE06's charge +6 the passivant has left the vacancy's neighbours, and bonds only to O266, O85 and O112. That charge's energies and levels are those of the open vacancy with the passivant beside it. In HSE06's charge +4 and +3 the passivated vacancy has moved or spread, by the test that the bare one has. Such a charge's energies and levels include that rearrangement. Bare: In r²SCAN charge +2 lies 0.15 eV lower, by its relaxation alone, once the defect has moved to a site nearby, which isn't counted here. With the passivant: In HSE06 these atoms have left their sites in the clean stack, by up to 1.8 Å: in charge +6, O266; in charge +4 and +3, S271 and O266. The energies and levels of such a charge include that rearrangement. With the passivant: In HSE06's charge +6 the stack has rebonded well beyond the defect, and an atom over 5 Å away has moved by over 1 Å. Its energy and levels include that rearrangement. ", "HSE06": 2.87, "HISS": 3.49, "TASK": 1.92, "r²SCAN": 1.74}, {"member": "at a depth of 2.4 Å (O74, which was bonded to two Ga and one Zn)", "note": "In HSE06 these two charges are never the lowest together. In HSE06's charge +6 the passivant has left the vacancy's neighbours, and bonds only to O81, O253 and O129. The vacancy has itself moved or spread, so that charge's energies and levels include a rearrangement, which the bare defect's may lack. In HSE06's charge +5 the passivant has left the vacancy's neighbours, and bonds only to O81 and O253. The vacancy has itself moved or spread, so that charge's energies and levels include a rearrangement, which the bare defect's may lack. In HSE06's charge +4 the passivated vacancy has moved or spread, by the test that the bare one has. Such a charge's energies and levels include that rearrangement. Bare: In r²SCAN charge +2 lies 0.78 eV lower, by its relaxation alone, once the defect has moved to a site nearby, which isn't counted here. With the passivant: In HSE06 these atoms have left their sites in the clean stack, by up to 2.2 Å: in charge +6, Zn53, Zn60 and O81; in charge +5, Zn53, Zn60, O81 and O132; in charge +4, S271, Zn53, Zn60, O81 and O132; in charge +3 and +2, S271, Zn53 and Zn60. The energies and levels of such a charge include that rearrangement. With the passivant: In HSE06's charge +6, +5, +4, +3 and +2 the stack has rebonded well beyond the defect, and an atom over 5 Å away has moved by over 1 Å. Its energy and levels include that rearrangement. ", "HSE06": 3.44, "HISS": 4.12, "TASK": 2.27}], "agreement": {"margin": 0.05, "HISS against HSE06": {"on_each_member's_sign": {"agree": 2, "disagree": 0}, "on_each_pair's_order": {"agree": 1, "disagree": 0}, "mean_absolute_difference_as_percent_of_the_mean_size": 20.6, "mean_absolute_difference_in_changes_between_members_as_percent_of_their_mean_size": 10.5}, "TASK against HSE06": {"on_each_member's_sign": {"agree": 2, "disagree": 0}, "on_each_pair's_order": {"agree": 1, "disagree": 0}, "mean_difference": -1.06, "mean_absolute_difference_as_percent_of_the_mean_size": 33.6, "mean_absolute_difference_in_changes_between_members_as_percent_of_their_mean_size": 38.6}}}, {"quantity": "the level +3/+2 with the passivant, in eV over the valence edge of amorphous InGaZnO₄", "methods_and_checks": ["Plane-wave PAW DFT, with waves that fade out about a cutoff of 510 eV and end at 561, the one k-point (¼, ¼, ¼) and 0.01 eV of Gaussian smearing. The meta-GGA r²SCAN and the screened hybrid HSE06 each relaxed all the atoms, at a fixed lattice. The learned potential PET-MAD proposed the forms. Each defect is in its lowest held charge, and a group such as OH is whole unless a note says otherwise. A layer's band edges are calculated apart, in the same functional on a k-mesh, and lined up by the potential at its inner atoms. They are the bulk material's, and lack a thin layer's confinement, though a monolayer's are those of the lone sheet. A crystal's have r²SCAN's shift from spin–orbit coupling, which nothing else has, and a glass's lie in the tails of its bands. Against 10 measured activation energies of H₂'s reaction with dangling bonds and of the H's loss, with zero-point terms, HSE06 was 0.35 eV off on average (16% of their size). That missed our marks, but beat predicting no change between like cases. The others' mean misses were: HISS 0.36 eV (17%), r²SCAN 0.39 eV (18%). At the Si and Ge of a channel, its barriers counted from H₂ in the gas were on average 0.33 eV too low (21%), and its energies to free an H atom 0.48 eV too high (18%). Some of the measured barriers count from H₂ dissolved in the oxide, which could move that first error by 0.1 eV (6%) either way. Those are all in Si, SiGe, SiC or SiO₂, and no other material's, passivant's or step's energy was checked. r²SCAN's anharmonic X–H stretches were on average 2.6% from 12 measured ones, some of them on free surfaces. That failed our check, as it did no better between like cases than predicting no change. Against 10 measured levels of dangling bonds at Si and SiC under SiO₂, HSE06 was 0.58 eV off on average (28% of the gap). That failed our check, as it did no better between like cases than predicting no change. On Si its +1/0 levels were on average 0.31 eV too low (28%), and its 0/−1 levels 0.13 eV too high (12%). On SiC those of a C adatom over a second-layer C, which may not be the measured centre, were 2.01 eV too high (62%). Against 46 measured levels of main-group defects in bulk crystals, placed in the middle of such stacks' channels, HSE06 gave a value for 43, and was 0.13 eV off on average (7% of the gap). That missed our marks, but beat predicting no change between like cases. Against 24 measured levels of transition metals placed likewise, HSE06 was 0.18 eV off on average (13% of the gap). That passed our check. Against 9 measured levels in insulators, which are less surely assigned, HSE06 gave a value for 7, and was 0.54 eV off on average (8% of the insulator's calculated gap), mostly too low. That missed our marks, but beat predicting no change between like cases. Against 36 measured valence offsets at insulators, HSE06 was 0.73 eV off on average (36% of their size), mostly too low. That missed our marks, but beat predicting no change between like cases. HSE06's isotropic hyperfine couplings were a median of 22% from 9 measured ones. That missed our marks, but beat predicting no change between like cases. For amorphous Al₂O₃ on amorphous InGaZnO₄, the HSE06 barrier for holes from amorphous InGaZnO₄ into amorphous Al₂O₃, as a mean over its interfaces, is 1.21 eV (127%) under one laboratory's measurement, and has the opposite sign, so which side's band edge is the higher is probably wrong here."], "members": [{"member": "at a depth of 0.2 Å (O216, which was bonded to one Al, one Ga and one Zn)", "note": "In HSE06 these two charges are never the lowest together. In HSE06's charge +6 the passivant has left the vacancy's neighbours, and bonds only to O266, O85 and O112. That charge's energies and levels are those of the open vacancy with the passivant beside it. In HSE06's charge +4 and +3 the passivated vacancy has moved or spread, by the test that the bare one has. Such a charge's energies and levels include that rearrangement. Bare: In r²SCAN charge +2 lies 0.15 eV lower, by its relaxation alone, once the defect has moved to a site nearby, which isn't counted here. With the passivant: In HSE06 these atoms have left their sites in the clean stack, by up to 1.8 Å: in charge +6, O266; in charge +4 and +3, S271 and O266. The energies and levels of such a charge include that rearrangement. With the passivant: In HSE06's charge +6 the stack has rebonded well beyond the defect, and an atom over 5 Å away has moved by over 1 Å. Its energy and levels include that rearrangement. ", "TASK": 0.06, "r²SCAN": 0.18}, {"member": "at a depth of 2.4 Å (O74, which was bonded to two Ga and one Zn)", "note": "In HSE06 these two charges are never the lowest together. In HSE06's charge +6 the passivant has left the vacancy's neighbours, and bonds only to O81, O253 and O129. The vacancy has itself moved or spread, so that charge's energies and levels include a rearrangement, which the bare defect's may lack. In HSE06's charge +5 the passivant has left the vacancy's neighbours, and bonds only to O81 and O253. The vacancy has itself moved or spread, so that charge's energies and levels include a rearrangement, which the bare defect's may lack. In HSE06's charge +4 the passivated vacancy has moved or spread, by the test that the bare one has. Such a charge's energies and levels include that rearrangement. Bare: In r²SCAN charge +2 lies 0.78 eV lower, by its relaxation alone, once the defect has moved to a site nearby, which isn't counted here. With the passivant: In HSE06 these atoms have left their sites in the clean stack, by up to 2.2 Å: in charge +6, Zn53, Zn60 and O81; in charge +5, Zn53, Zn60, O81 and O132; in charge +4, S271, Zn53, Zn60, O81 and O132; in charge +3 and +2, S271, Zn53 and Zn60. The energies and levels of such a charge include that rearrangement. With the passivant: In HSE06's charge +6, +5, +4, +3 and +2 the stack has rebonded well beyond the defect, and an atom over 5 Å away has moved by over 1 Å. Its energy and levels include that rearrangement. ", "TASK": -0.5}, {"member": "at a depth of 6.4 Å (O75, which was bonded to two In and two Zn)", "note": "In HSE06 these two charges are never the lowest together. In HSE06's charge +6 the passivated vacancy has moved or spread, by the test that the bare one has. Such a charge's energies and levels include that rearrangement. Bare: In HSE06's charge +2 every held start rebonded, so that the defect left the site at which it was made, or spread into the glass. A level to a charge that stayed includes that rearrangement, which needn't be undone when the carrier returns. With the passivant: In HSE06 these atoms have left their sites in the clean stack, by up to 2.0 Å: in charge +6, S271, Ga6, Zn47, Zn58, O85 and O243; in charge +3 and +2, S271. The energies and levels of such a charge include that rearrangement. With the passivant: In charge +1 the atoms ended in different forms in HSE06 and r²SCAN, so part of their difference is one of structure. With the passivant: In HSE06's charge +6 the stack has rebonded well beyond the defect, and an atom over 5 Å away has moved by over 1 Å. Its energy and levels include that rearrangement. With the passivant: In HSE06 the far atoms' potential fits the model of charge +6 poorly, so its correction is less sure.", "HISS": 0.83, "TASK": -0.33}]}, {"quantity": "the level +2/+1 with the passivant, in eV over the valence edge of amorphous InGaZnO₄", "methods_and_checks": ["Plane-wave PAW DFT, with waves that fade out about a cutoff of 510 eV and end at 561, the one k-point (¼, ¼, ¼) and 0.01 eV of Gaussian smearing. The meta-GGA r²SCAN and the screened hybrid HSE06 each relaxed all the atoms, at a fixed lattice. The learned potential PET-MAD proposed the forms. Each defect is in its lowest held charge, and a group such as OH is whole unless a note says otherwise. A layer's band edges are calculated apart, in the same functional on a k-mesh, and lined up by the potential at its inner atoms. They are the bulk material's, and lack a thin layer's confinement, though a monolayer's are those of the lone sheet. A crystal's have r²SCAN's shift from spin–orbit coupling, which nothing else has, and a glass's lie in the tails of its bands. Against 10 measured activation energies of H₂'s reaction with dangling bonds and of the H's loss, with zero-point terms, HSE06 was 0.35 eV off on average (16% of their size). That missed our marks, but beat predicting no change between like cases. The others' mean misses were: HISS 0.36 eV (17%), r²SCAN 0.39 eV (18%). At the Si and Ge of a channel, its barriers counted from H₂ in the gas were on average 0.33 eV too low (21%), and its energies to free an H atom 0.48 eV too high (18%). Some of the measured barriers count from H₂ dissolved in the oxide, which could move that first error by 0.1 eV (6%) either way. Those are all in Si, SiGe, SiC or SiO₂, and no other material's, passivant's or step's energy was checked. r²SCAN's anharmonic X–H stretches were on average 2.6% from 12 measured ones, some of them on free surfaces. That failed our check, as it did no better between like cases than predicting no change. Against 10 measured levels of dangling bonds at Si and SiC under SiO₂, HSE06 was 0.58 eV off on average (28% of the gap). That failed our check, as it did no better between like cases than predicting no change. On Si its +1/0 levels were on average 0.31 eV too low (28%), and its 0/−1 levels 0.13 eV too high (12%). On SiC those of a C adatom over a second-layer C, which may not be the measured centre, were 2.01 eV too high (62%). Against 46 measured levels of main-group defects in bulk crystals, placed in the middle of such stacks' channels, HSE06 gave a value for 43, and was 0.13 eV off on average (7% of the gap). That missed our marks, but beat predicting no change between like cases. Against 24 measured levels of transition metals placed likewise, HSE06 was 0.18 eV off on average (13% of the gap). That passed our check. Against 9 measured levels in insulators, which are less surely assigned, HSE06 gave a value for 7, and was 0.54 eV off on average (8% of the insulator's calculated gap), mostly too low. That missed our marks, but beat predicting no change between like cases. Against 36 measured valence offsets at insulators, HSE06 was 0.73 eV off on average (36% of their size), mostly too low. That missed our marks, but beat predicting no change between like cases. HSE06's isotropic hyperfine couplings were a median of 22% from 9 measured ones. That missed our marks, but beat predicting no change between like cases. For amorphous Al₂O₃ on amorphous InGaZnO₄, the HSE06 barrier for holes from amorphous InGaZnO₄ into amorphous Al₂O₃, as a mean over its interfaces, is 1.21 eV (127%) under one laboratory's measurement, and has the opposite sign, so which side's band edge is the higher is probably wrong here."], "members": [{"member": "at a depth of 0.2 Å (O216, which was bonded to one Al, one Ga and one Zn)", "note": "In HSE06 these two charges are never the lowest together. In HSE06's charge +6 the passivant has left the vacancy's neighbours, and bonds only to O266, O85 and O112. That charge's energies and levels are those of the open vacancy with the passivant beside it. In HSE06's charge +4 and +3 the passivated vacancy has moved or spread, by the test that the bare one has. Such a charge's energies and levels include that rearrangement. Bare: In r²SCAN charge +2 lies 0.15 eV lower, by its relaxation alone, once the defect has moved to a site nearby, which isn't counted here. With the passivant: In HSE06 these atoms have left their sites in the clean stack, by up to 1.8 Å: in charge +6, O266; in charge +4 and +3, S271 and O266. The energies and levels of such a charge include that rearrangement. With the passivant: In HSE06's charge +6 the stack has rebonded well beyond the defect, and an atom over 5 Å away has moved by over 1 Å. Its energy and levels include that rearrangement. ", "HSE06": 2.71, "HISS": 3.35, "TASK": 1.86, "r²SCAN": 1.65}, {"member": "at a depth of 1.5 Å (O117, which was bonded to two In and one Ga)", "note": "In HSE06 these two charges are never the lowest together. With the passivant: In HSE06 these atoms have left their sites in the clean stack, by up to 1.8 Å: in charge +6, In31 and O130. The energies and levels of such a charge include that rearrangement. With the passivant: In HSE06's charge +6 the stack has rebonded well beyond the defect, and an atom over 5 Å away has moved by over 1 Å. Its energy and levels include that rearrangement. ", "HSE06": 2.59, "HISS": 3.26}, {"member": "at a depth of 2.4 Å (O74, which was bonded to two Ga and one Zn)", "note": "In HSE06 these two charges are never the lowest together. In HSE06's charge +6 the passivant has left the vacancy's neighbours, and bonds only to O81, O253 and O129. The vacancy has itself moved or spread, so that charge's energies and levels include a rearrangement, which the bare defect's may lack. In HSE06's charge +5 the passivant has left the vacancy's neighbours, and bonds only to O81 and O253. The vacancy has itself moved or spread, so that charge's energies and levels include a rearrangement, which the bare defect's may lack. In HSE06's charge +4 the passivated vacancy has moved or spread, by the test that the bare one has. Such a charge's energies and levels include that rearrangement. Bare: In r²SCAN charge +2 lies 0.78 eV lower, by its relaxation alone, once the defect has moved to a site nearby, which isn't counted here. With the passivant: In HSE06 these atoms have left their sites in the clean stack, by up to 2.2 Å: in charge +6, Zn53, Zn60 and O81; in charge +5, Zn53, Zn60, O81 and O132; in charge +4, S271, Zn53, Zn60, O81 and O132; in charge +3 and +2, S271, Zn53 and Zn60. The energies and levels of such a charge include that rearrangement. With the passivant: In HSE06's charge +6, +5, +4, +3 and +2 the stack has rebonded well beyond the defect, and an atom over 5 Å away has moved by over 1 Å. Its energy and levels include that rearrangement. "}, {"member": "at a depth of 6.4 Å (O75, which was bonded to two In and two Zn)", "note": "In HSE06 these two charges are never the lowest together. In HSE06's charge +6 the passivated vacancy has moved or spread, by the test that the bare one has. Such a charge's energies and levels include that rearrangement. Bare: In HSE06's charge +2 every held start rebonded, so that the defect left the site at which it was made, or spread into the glass. A level to a charge that stayed includes that rearrangement, which needn't be undone when the carrier returns. With the passivant: In HSE06 these atoms have left their sites in the clean stack, by up to 2.0 Å: in charge +6, S271, Ga6, Zn47, Zn58, O85 and O243; in charge +3 and +2, S271. The energies and levels of such a charge include that rearrangement. With the passivant: In charge +1 the atoms ended in different forms in HSE06 and r²SCAN, so part of their difference is one of structure. With the passivant: In HSE06's charge +6 the stack has rebonded well beyond the defect, and an atom over 5 Å away has moved by over 1 Å. Its energy and levels include that rearrangement. With the passivant: In HSE06 the far atoms' potential fits the model of charge +6 poorly, so its correction is less sure.", "HSE06": 2.96, "HISS": 3.6, "TASK": 2.11, "r²SCAN": 1.84}]}, {"quantity": "the level +2/0 with the passivant, in eV over the valence edge of amorphous InGaZnO₄", "methods_and_checks": ["Plane-wave PAW DFT, with waves that fade out about a cutoff of 510 eV and end at 561, the one k-point (¼, ¼, ¼) and 0.01 eV of Gaussian smearing. The meta-GGA r²SCAN and the screened hybrid HSE06 each relaxed all the atoms, at a fixed lattice. The learned potential PET-MAD proposed the forms. Each defect is in its lowest held charge, and a group such as OH is whole unless a note says otherwise. A layer's band edges are calculated apart, in the same functional on a k-mesh, and lined up by the potential at its inner atoms. They are the bulk material's, and lack a thin layer's confinement, though a monolayer's are those of the lone sheet. A crystal's have r²SCAN's shift from spin–orbit coupling, which nothing else has, and a glass's lie in the tails of its bands. Against 10 measured activation energies of H₂'s reaction with dangling bonds and of the H's loss, with zero-point terms, HSE06 was 0.35 eV off on average (16% of their size). That missed our marks, but beat predicting no change between like cases. The others' mean misses were: HISS 0.36 eV (17%), r²SCAN 0.39 eV (18%). At the Si and Ge of a channel, its barriers counted from H₂ in the gas were on average 0.33 eV too low (21%), and its energies to free an H atom 0.48 eV too high (18%). Some of the measured barriers count from H₂ dissolved in the oxide, which could move that first error by 0.1 eV (6%) either way. Those are all in Si, SiGe, SiC or SiO₂, and no other material's, passivant's or step's energy was checked. r²SCAN's anharmonic X–H stretches were on average 2.6% from 12 measured ones, some of them on free surfaces. That failed our check, as it did no better between like cases than predicting no change. Against 10 measured levels of dangling bonds at Si and SiC under SiO₂, HSE06 was 0.58 eV off on average (28% of the gap). That failed our check, as it did no better between like cases than predicting no change. On Si its +1/0 levels were on average 0.31 eV too low (28%), and its 0/−1 levels 0.13 eV too high (12%). On SiC those of a C adatom over a second-layer C, which may not be the measured centre, were 2.01 eV too high (62%). Against 46 measured levels of main-group defects in bulk crystals, placed in the middle of such stacks' channels, HSE06 gave a value for 43, and was 0.13 eV off on average (7% of the gap). That missed our marks, but beat predicting no change between like cases. Against 24 measured levels of transition metals placed likewise, HSE06 was 0.18 eV off on average (13% of the gap). That passed our check. Against 9 measured levels in insulators, which are less surely assigned, HSE06 gave a value for 7, and was 0.54 eV off on average (8% of the insulator's calculated gap), mostly too low. That missed our marks, but beat predicting no change between like cases. Against 36 measured valence offsets at insulators, HSE06 was 0.73 eV off on average (36% of their size), mostly too low. That missed our marks, but beat predicting no change between like cases. HSE06's isotropic hyperfine couplings were a median of 22% from 9 measured ones. That missed our marks, but beat predicting no change between like cases. For amorphous Al₂O₃ on amorphous InGaZnO₄, the HSE06 barrier for holes from amorphous InGaZnO₄ into amorphous Al₂O₃, as a mean over its interfaces, is 1.21 eV (127%) under one laboratory's measurement, and has the opposite sign, so which side's band edge is the higher is probably wrong here."], "members": [{"member": "at a depth of 0.2 Å (O216, which was bonded to one Al, one Ga and one Zn)", "note": "In HSE06's charge +6 the passivant has left the vacancy's neighbours, and bonds only to O266, O85 and O112. That charge's energies and levels are those of the open vacancy with the passivant beside it. In HSE06's charge +4 and +3 the passivated vacancy has moved or spread, by the test that the bare one has. Such a charge's energies and levels include that rearrangement. Bare: In r²SCAN charge +2 lies 0.15 eV lower, by its relaxation alone, once the defect has moved to a site nearby, which isn't counted here. With the passivant: In HSE06 these atoms have left their sites in the clean stack, by up to 1.8 Å: in charge +6, O266; in charge +4 and +3, S271 and O266. The energies and levels of such a charge include that rearrangement. With the passivant: In HSE06's charge +6 the stack has rebonded well beyond the defect, and an atom over 5 Å away has moved by over 1 Å. Its energy and levels include that rearrangement. ", "HSE06": 2.15, "HISS": 2.68, "TASK": 1.32, "r²SCAN": 1.24}, {"member": "at a depth of 1.5 Å (O117, which was bonded to two In and one Ga)", "note": "With the passivant: In HSE06 these atoms have left their sites in the clean stack, by up to 1.8 Å: in charge +6, In31 and O130. The energies and levels of such a charge include that rearrangement. With the passivant: In HSE06's charge +6 the stack has rebonded well beyond the defect, and an atom over 5 Å away has moved by over 1 Å. Its energy and levels include that rearrangement. ", "HSE06": 1.86, "HISS": 2.42, "TASK": 0.76, "r²SCAN": 0.9}, {"member": "at a depth of 6.4 Å (O75, which was bonded to two In and two Zn)", "note": "In HSE06's charge +6 the passivated vacancy has moved or spread, by the test that the bare one has. Such a charge's energies and levels include that rearrangement. Bare: In HSE06's charge +2 every held start rebonded, so that the defect left the site at which it was made, or spread into the glass. A level to a charge that stayed includes that rearrangement, which needn't be undone when the carrier returns. With the passivant: In HSE06 these atoms have left their sites in the clean stack, by up to 2.0 Å: in charge +6, S271, Ga6, Zn47, Zn58, O85 and O243; in charge +3 and +2, S271. The energies and levels of such a charge include that rearrangement. With the passivant: In charge +1 the atoms ended in different forms in HSE06 and r²SCAN, so part of their difference is one of structure. With the passivant: In HSE06's charge +6 the stack has rebonded well beyond the defect, and an atom over 5 Å away has moved by over 1 Å. Its energy and levels include that rearrangement. With the passivant: In HSE06 the far atoms' potential fits the model of charge +6 poorly, so its correction is less sure.", "HSE06": 2.04, "HISS": 2.58, "TASK": 1.14, "r²SCAN": 1.11}], "agreement": {"margin": 0.05, "HISS against HSE06": {"on_each_member's_sign": {"agree": 3, "disagree": 0}, "on_each_pair's_order": {"agree": 3, "disagree": 0}, "mean_difference": 0.543, "mean_absolute_difference_as_percent_of_the_mean_size": 26.9, "mean_absolute_difference_in_changes_between_members_as_percent_of_their_mean_size": 10.3}, "TASK against HSE06": {"on_each_member's_sign": {"agree": 3, "disagree": 0}, "on_each_pair's_order": {"agree": 3, "disagree": 0}, "mean_difference": -0.943, "mean_absolute_difference_as_percent_of_the_mean_size": 46.8, "mean_absolute_difference_in_changes_between_members_as_percent_of_their_mean_size": 93.1}, "r²SCAN against HSE06": {"on_each_member's_sign": {"agree": 3, "disagree": 0}, "on_each_pair's_order": {"agree": 3, "disagree": 0}, "mean_difference": -0.933, "mean_absolute_difference_as_percent_of_the_mean_size": 46.3, "mean_absolute_difference_in_changes_between_members_as_percent_of_their_mean_size": 17.2}}}, {"quantity": "the level +1/0 with the passivant, in eV over the valence edge of amorphous InGaZnO₄", "methods_and_checks": ["Plane-wave PAW DFT, with waves that fade out about a cutoff of 510 eV and end at 561, the one k-point (¼, ¼, ¼) and 0.01 eV of Gaussian smearing. The meta-GGA r²SCAN and the screened hybrid HSE06 each relaxed all the atoms, at a fixed lattice. The learned potential PET-MAD proposed the forms. Each defect is in its lowest held charge, and a group such as OH is whole unless a note says otherwise. A layer's band edges are calculated apart, in the same functional on a k-mesh, and lined up by the potential at its inner atoms. They are the bulk material's, and lack a thin layer's confinement, though a monolayer's are those of the lone sheet. A crystal's have r²SCAN's shift from spin–orbit coupling, which nothing else has, and a glass's lie in the tails of its bands. Against 10 measured activation energies of H₂'s reaction with dangling bonds and of the H's loss, with zero-point terms, HSE06 was 0.35 eV off on average (16% of their size). That missed our marks, but beat predicting no change between like cases. The others' mean misses were: HISS 0.36 eV (17%), r²SCAN 0.39 eV (18%). At the Si and Ge of a channel, its barriers counted from H₂ in the gas were on average 0.33 eV too low (21%), and its energies to free an H atom 0.48 eV too high (18%). Some of the measured barriers count from H₂ dissolved in the oxide, which could move that first error by 0.1 eV (6%) either way. Those are all in Si, SiGe, SiC or SiO₂, and no other material's, passivant's or step's energy was checked. r²SCAN's anharmonic X–H stretches were on average 2.6% from 12 measured ones, some of them on free surfaces. That failed our check, as it did no better between like cases than predicting no change. Against 10 measured levels of dangling bonds at Si and SiC under SiO₂, HSE06 was 0.58 eV off on average (28% of the gap). That failed our check, as it did no better between like cases than predicting no change. On Si its +1/0 levels were on average 0.31 eV too low (28%), and its 0/−1 levels 0.13 eV too high (12%). On SiC those of a C adatom over a second-layer C, which may not be the measured centre, were 2.01 eV too high (62%). Against 46 measured levels of main-group defects in bulk crystals, placed in the middle of such stacks' channels, HSE06 gave a value for 43, and was 0.13 eV off on average (7% of the gap). That missed our marks, but beat predicting no change between like cases. Against 24 measured levels of transition metals placed likewise, HSE06 was 0.18 eV off on average (13% of the gap). That passed our check. Against 9 measured levels in insulators, which are less surely assigned, HSE06 gave a value for 7, and was 0.54 eV off on average (8% of the insulator's calculated gap), mostly too low. That missed our marks, but beat predicting no change between like cases. Against 36 measured valence offsets at insulators, HSE06 was 0.73 eV off on average (36% of their size), mostly too low. That missed our marks, but beat predicting no change between like cases. HSE06's isotropic hyperfine couplings were a median of 22% from 9 measured ones. That missed our marks, but beat predicting no change between like cases. For amorphous Al₂O₃ on amorphous InGaZnO₄, the HSE06 barrier for holes from amorphous InGaZnO₄ into amorphous Al₂O₃, as a mean over its interfaces, is 1.21 eV (127%) under one laboratory's measurement, and has the opposite sign, so which side's band edge is the higher is probably wrong here."], "members": [{"member": "at a depth of 0.2 Å (O216, which was bonded to one Al, one Ga and one Zn)", "note": "In HSE06 these two charges are never the lowest together. In HSE06's charge +6 the passivant has left the vacancy's neighbours, and bonds only to O266, O85 and O112. That charge's energies and levels are those of the open vacancy with the passivant beside it. In HSE06's charge +4 and +3 the passivated vacancy has moved or spread, by the test that the bare one has. Such a charge's energies and levels include that rearrangement. Bare: In r²SCAN charge +2 lies 0.15 eV lower, by its relaxation alone, once the defect has moved to a site nearby, which isn't counted here. With the passivant: In HSE06 these atoms have left their sites in the clean stack, by up to 1.8 Å: in charge +6, O266; in charge +4 and +3, S271 and O266. The energies and levels of such a charge include that rearrangement. With the passivant: In HSE06's charge +6 the stack has rebonded well beyond the defect, and an atom over 5 Å away has moved by over 1 Å. Its energy and levels include that rearrangement. ", "HSE06": 1.6, "HISS": 2.02, "TASK": 0.79, "r²SCAN": 0.83}, {"member": "at a depth of 1.5 Å (O117, which was bonded to two In and one Ga)", "note": "In HSE06 these two charges are never the lowest together. With the passivant: In HSE06 these atoms have left their sites in the clean stack, by up to 1.8 Å: in charge +6, In31 and O130. The energies and levels of such a charge include that rearrangement. With the passivant: In HSE06's charge +6 the stack has rebonded well beyond the defect, and an atom over 5 Å away has moved by over 1 Å. Its energy and levels include that rearrangement. ", "HSE06": 1.14, "HISS": 1.59, "TASK": 0.11, "r²SCAN": 0.35}, {"member": "at a depth of 2.4 Å (O74, which was bonded to two Ga and one Zn)", "note": "In HSE06 these two charges are never the lowest together. In HSE06's charge +6 the passivant has left the vacancy's neighbours, and bonds only to O81, O253 and O129. The vacancy has itself moved or spread, so that charge's energies and levels include a rearrangement, which the bare defect's may lack. In HSE06's charge +5 the passivant has left the vacancy's neighbours, and bonds only to O81 and O253. The vacancy has itself moved or spread, so that charge's energies and levels include a rearrangement, which the bare defect's may lack. In HSE06's charge +4 the passivated vacancy has moved or spread, by the test that the bare one has. Such a charge's energies and levels include that rearrangement. Bare: In r²SCAN charge +2 lies 0.78 eV lower, by its relaxation alone, once the defect has moved to a site nearby, which isn't counted here. With the passivant: In HSE06 these atoms have left their sites in the clean stack, by up to 2.2 Å: in charge +6, Zn53, Zn60 and O81; in charge +5, Zn53, Zn60, O81 and O132; in charge +4, S271, Zn53, Zn60, O81 and O132; in charge +3 and +2, S271, Zn53 and Zn60. The energies and levels of such a charge include that rearrangement. With the passivant: In HSE06's charge +6, +5, +4, +3 and +2 the stack has rebonded well beyond the defect, and an atom over 5 Å away has moved by over 1 Å. Its energy and levels include that rearrangement. ", "HSE06": 0.76, "TASK": -0.18, "r²SCAN": 0.07}, {"member": "at a depth of 6.4 Å (O75, which was bonded to two In and two Zn)", "note": "In HSE06 these two charges are never the lowest together. In HSE06's charge +6 the passivated vacancy has moved or spread, by the test that the bare one has. Such a charge's energies and levels include that rearrangement. Bare: In HSE06's charge +2 every held start rebonded, so that the defect left the site at which it was made, or spread into the glass. A level to a charge that stayed includes that rearrangement, which needn't be undone when the carrier returns. With the passivant: In HSE06 these atoms have left their sites in the clean stack, by up to 2.0 Å: in charge +6, S271, Ga6, Zn47, Zn58, O85 and O243; in charge +3 and +2, S271. The energies and levels of such a charge include that rearrangement. With the passivant: In charge +1 the atoms ended in different forms in HSE06 and r²SCAN, so part of their difference is one of structure. With the passivant: In HSE06's charge +6 the stack has rebonded well beyond the defect, and an atom over 5 Å away has moved by over 1 Å. Its energy and levels include that rearrangement. With the passivant: In HSE06 the far atoms' potential fits the model of charge +6 poorly, so its correction is less sure.", "HSE06": 1.12, "HISS": 1.55, "TASK": 0.17, "r²SCAN": 0.38}]}, {"quantity": "the level +6/+2 with the passivant, in eV over the valence edge of amorphous InGaZnO₄", "methods_and_checks": ["Plane-wave PAW DFT, with waves that fade out about a cutoff of 510 eV and end at 561, the one k-point (¼, ¼, ¼) and 0.01 eV of Gaussian smearing. The meta-GGA r²SCAN and the screened hybrid HSE06 each relaxed all the atoms, at a fixed lattice. The learned potential PET-MAD proposed the forms. Each defect is in its lowest held charge, and a group such as OH is whole unless a note says otherwise. A layer's band edges are calculated apart, in the same functional on a k-mesh, and lined up by the potential at its inner atoms. They are the bulk material's, and lack a thin layer's confinement, though a monolayer's are those of the lone sheet. A crystal's have r²SCAN's shift from spin–orbit coupling, which nothing else has, and a glass's lie in the tails of its bands. Against 10 measured activation energies of H₂'s reaction with dangling bonds and of the H's loss, with zero-point terms, HSE06 was 0.35 eV off on average (16% of their size). That missed our marks, but beat predicting no change between like cases. The others' mean misses were: HISS 0.36 eV (17%), r²SCAN 0.39 eV (18%). At the Si and Ge of a channel, its barriers counted from H₂ in the gas were on average 0.33 eV too low (21%), and its energies to free an H atom 0.48 eV too high (18%). Some of the measured barriers count from H₂ dissolved in the oxide, which could move that first error by 0.1 eV (6%) either way. Those are all in Si, SiGe, SiC or SiO₂, and no other material's, passivant's or step's energy was checked. r²SCAN's anharmonic X–H stretches were on average 2.6% from 12 measured ones, some of them on free surfaces. That failed our check, as it did no better between like cases than predicting no change. Against 10 measured levels of dangling bonds at Si and SiC under SiO₂, HSE06 was 0.58 eV off on average (28% of the gap). That failed our check, as it did no better between like cases than predicting no change. On Si its +1/0 levels were on average 0.31 eV too low (28%), and its 0/−1 levels 0.13 eV too high (12%). On SiC those of a C adatom over a second-layer C, which may not be the measured centre, were 2.01 eV too high (62%). Against 46 measured levels of main-group defects in bulk crystals, placed in the middle of such stacks' channels, HSE06 gave a value for 43, and was 0.13 eV off on average (7% of the gap). That missed our marks, but beat predicting no change between like cases. Against 24 measured levels of transition metals placed likewise, HSE06 was 0.18 eV off on average (13% of the gap). That passed our check. Against 9 measured levels in insulators, which are less surely assigned, HSE06 gave a value for 7, and was 0.54 eV off on average (8% of the insulator's calculated gap), mostly too low. That missed our marks, but beat predicting no change between like cases. Against 36 measured valence offsets at insulators, HSE06 was 0.73 eV off on average (36% of their size), mostly too low. That missed our marks, but beat predicting no change between like cases. HSE06's isotropic hyperfine couplings were a median of 22% from 9 measured ones. That missed our marks, but beat predicting no change between like cases. For amorphous Al₂O₃ on amorphous InGaZnO₄, the HSE06 barrier for holes from amorphous InGaZnO₄ into amorphous Al₂O₃, as a mean over its interfaces, is 1.21 eV (127%) under one laboratory's measurement, and has the opposite sign, so which side's band edge is the higher is probably wrong here."], "members": [{"member": "at a depth of 1.5 Å (O117, which was bonded to two In and one Ga)", "note": "With the passivant: In HSE06 these atoms have left their sites in the clean stack, by up to 1.8 Å: in charge +6, In31 and O130. The energies and levels of such a charge include that rearrangement. With the passivant: In HSE06's charge +6 the stack has rebonded well beyond the defect, and an atom over 5 Å away has moved by over 1 Å. Its energy and levels include that rearrangement. "}, {"member": "at a depth of 6.4 Å (O75, which was bonded to two In and two Zn)", "note": "In HSE06's charge +6 the passivated vacancy has moved or spread, by the test that the bare one has. Such a charge's energies and levels include that rearrangement. Bare: In HSE06's charge +2 every held start rebonded, so that the defect left the site at which it was made, or spread into the glass. A level to a charge that stayed includes that rearrangement, which needn't be undone when the carrier returns. With the passivant: In HSE06 these atoms have left their sites in the clean stack, by up to 2.0 Å: in charge +6, S271, Ga6, Zn47, Zn58, O85 and O243; in charge +3 and +2, S271. The energies and levels of such a charge include that rearrangement. With the passivant: In charge +1 the atoms ended in different forms in HSE06 and r²SCAN, so part of their difference is one of structure. With the passivant: In HSE06's charge +6 the stack has rebonded well beyond the defect, and an atom over 5 Å away has moved by over 1 Å. Its energy and levels include that rearrangement. With the passivant: In HSE06 the far atoms' potential fits the model of charge +6 poorly, so its correction is less sure.", "HSE06": 1.88, "HISS": 2.48, "TASK": 0.86, "r²SCAN": 0.93}]}]}